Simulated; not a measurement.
{"formula": "Ti6NiC4", "space_group": "Cmcm", "property": "Bader charges", "method": {"name": "r²SCAN, with Bader's analysis of the density", "program": "our DFT code", "known_error": "In our tests on over 100 crystals, our DFT code's and VASP's mean charges of an element differed by 0.01 e in the median, and by about 0.3 e at most, in perchlorates, where our DFT code's match a calculation with all the electrons."}, "notes": ["Sites are numbered by element in the order of the structure's list, and are given only where an element's atoms differ by 0.05 e or more.", "A Bader charge is not an oxidation state: in a salt it's usually smaller, and in an alloy it also counts how the atoms share the space.", "Our own script averages the atoms' charges, and gives any maximum of the density on a bond between two like atoms of a non-metal or metalloid to those atoms.", "Electrons between the atoms, as in an electride, count as an atom's unless the density has a maximum there."], "structure": {"cell": {"a": 3.078, "b": 10.214, "c": 16.184}, "sites": [["Ti", "4a", 0, 0, 0], ["Ti", "4c", 0, 0.1625, 0.25], ["Ti", "8f", 0, 0.2753, 0.5782], ["Ti", "8f", 0, 0.4601, 0.1522], ["Ni", "4c", 0, 0.8394, 0.25], ["C", "8f", 0, 0.0909, 0.1233], ["C", "8f", 0, 0.3615, 0.0404]], "relaxed_in": "r²SCAN", "starting_structure": "a calculated one from the Alexandria database"}, "values": {"mean_charges_e": {"Ti": 1.59, "Ni": -1.77, "C": -1.94}, "charges_of_unlike_sites_e": {"Ti1": 1.75, "Ti2": 1.3, "Ti3": 1.72, "Ti4": 1.52, "C1": -1.97, "C2": -1.9}, "mean_basin_volumes_Å3": {"Ti": 9.1, "Ni": 20.2, "C": 13.0}}, "ground_state": {"method": "r²SCAN", "program": "our DFT code", "energy_above_hull_meV_per_atom": 18, "magnetic_order": "none"}, "run_times": {"this_property": ["Our DFT code, r²SCAN single point with Bader charges (22 atoms, 441 k-points): 28 s on 16 vCPUs (AMD EPYC)."]}}